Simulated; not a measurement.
{"formula": "TaNi2TeSe", "space_group": "Pnma", "property": "one free layer's structure and bands, and the energy to peel it off the crystal", "method": {"name": "r²SCAN+rVV10", "program": "dft", "known_error": "In our tests its exfoliation energies lay within the wide scatter of measurements for three crystals and 35% under the one measurement for a fourth, and of gapless layers only graphene has been compared, whose work function it put 0.3 eV too low."}, "notes": ["The layer's values leave out spin–orbit coupling.", "The shortest contact between the crystal's layers is Te–Se.", "The layer was relaxed with about 14 Å of vacuum between its images, keeping its symmetry, and wasn't tested for distortions or unstable vibrations. Its cell is converged to about 0.3% by its stress, with any steps made between relaxations in fixed cells.", "The space group and the ground state are the bulk crystal's, as are the sizes of the errors in the later notes, though their warnings about the method hold for the layer too."], "caution": "Some of these results are doubtful; see the notes after them.", "structure": {"free_layer": {"layer_group_in_its_standard_setting": "pmma", "cell": {"a": 3.455, "b": 6.449, "gamma": 90.0}, "columns": ["element", "x", "y", "height_Å"], "atoms": [["Ni", 0.0, 0.0574, -1.145], ["Ni", 0.0, 0.4426, -1.145], ["Ni", 0.0, 0.5574, 1.145], ["Ni", 0.0, 0.9426, 1.145], ["Ta", 0.5, 0.75, -0.443], ["Ta", 0.5, 0.25, 0.443], ["Te", 0.5, 0.25, -2.536], ["Te", 0.5, 0.75, 2.536], ["Se", 0.0, 0.75, -2.439], ["Se", 0.0, 0.25, 2.439]], "relaxed_in": "r²SCAN+rVV10"}, "bulk_crystal": {"cell": {"a": 6.399, "b": 3.502, "c": 16.482}, "sites": [["Ni", "4c", 0.1005, 0.25, 0.1809], ["Ni", "4c", 0.2126, 0.25, 0.3198], ["Ta", "4c", 0.0937, 0.25, 0.7221], ["Te", "4c", 0.0935, 0.25, 0.9011], ["Se", "4c", 0.4066, 0.25, 0.1012]], "relaxed_in": "r²SCAN+rVV10", "starting_structure": "a calculated one from the Materials Project"}}, "values": {"exfoliation_energy_meV_per_Å2": 23.1, "exfoliation_energy_meV_per_atom": 52, "exfoliation_energy_from_a_better_stacking_meV_per_Å2": 23.4, "layer_band_gap_eV": 0.0, "layer_states_at_fermi_level_per_eV_per_atom": 0.48, "layer_work_function_eV": 4.66, "layer_magnetic_order": "none", "layer_thickness_between_outermost_nuclei_Å": 5.07, "layer_strain_when_freed_percent": {"least": -1.3, "greatest": 0.8}, "layer_spacing_in_the_crystal_Å": 8.24, "shortest_contact_between_layers_Å": 3.86}, "ground_state": {"method": "r²SCAN+rVV10", "program": "dft", "energy_above_hull_meV_per_atom": 0, "magnetic_order": "none"}, "notes_on_the_results": {"notes": ["By an estimate from runs of rigid layers, the crystal would gain 0.3 meV/Å² by sliding its layers to another stacking."]}, "run_times": {"this_property": ["r²SCAN+rVV10 single point, 7 runs: from 46 s to 2.1 min (both of those: 20 atoms, 576 k-points) on 16 vCPUs (AMD EPYC), summing to 8.1 min.", "r²SCAN+rVV10 single point, 2 runs (10 atoms, 144 k-points, cell with vacuum): 46 to 90 s each on 4 vCPUs (AMD EPYC).", "r²SCAN+rVV10 relaxation in a fixed cell, 5 runs (10 atoms, 144 k-points, cell with vacuum): from 19 s (5 steps) to 23 s (4 steps) on 16 vCPUs (AMD EPYC), summing to 1.8 min.", "r²SCAN+rVV10 single point with band energies (10 atoms, 144 k-points, bands at 132 k-points, cell with vacuum): 23 s on 16 vCPUs (AMD EPYC).", "Together these used 2.9 vCPU-hours."]}}